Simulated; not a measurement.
{"formula": "SrPtAs", "space_group": "I4_1md", "property": "relaxed structure and formation energy", "method": {"name": "r²SCAN", "program": "our DFT code", "known_error": "On compounds other than oxides and halides in our tests, it missed measured formation enthalpies by 0.06 eV per atom and volumes by 1.6% on average. Its competing phases and elements may have used any of our builds. Put on one zero, their energies agreed within 0.13 meV per atom in nine of ten, but about one magnetic run in fifty ended in another state."}, "notes": ["A learned potential took the relaxation's first steps, and DFT finished it. No distortion of lower symmetry was looked for, except any that an order of spins or orbitals brings, so the crystal may be unstable against one.", "The values with spin–orbit coupling rest on a further run, with no atom moved. All the others leave it out. In our tests on six compounds, our DFT code and VASP differed by 0.01 eV per atom on average in the coupling's effect on the formation energy.", "The hull is built from a list of measured and predicted phases of these elements, in the same method. Most of those were relaxed by a learned potential and then loosely by DFT, which in a few left the potential's cell as it was.", "In our tests the cohesive energies of 22 transition metals missed by 0.4 eV per atom on average, and a compound carries its elements' errors in proportion.", "The states at the Fermi level are averaged over about 0.1 eV.", "The formation energy is relative to fcc Sr (ferromagnetic in r²SCAN, unlike the real metal; the moments lower that metal by about 8 meV per Sr atom), fcc Pt and black As (not its usual form)."], "values": {"formation_energy_eV_per_atom": -1.164, "energy_above_hull_meV_per_atom": 0, "cohesive_energy_eV_per_atom": 4.61, "band_gap_eV": 0.0, "states_at_fermi_level_per_eV_per_atom": 0.36, "unenhanced_sommerfeld_coefficient_mJ_per_K2_per_mol_of_atoms": 0.85, "density_g_per_cm3": 8.53, "volume_Å3_per_atom": 23.19, "magnetic_order": "none", "formation_energy_with_spin_orbit_eV_per_atom": -1.138, "band_gap_with_spin_orbit_eV": 0.0, "states_at_fermi_level_with_spin_orbit_per_eV_per_atom": 0.37, "dimensions_of_bonding": 3, "is_polar": true, "nearest_neighbours_Å": {"Pt–As": 2.48, "Sr–Pt": 3.28}, "neighbours": {"Sr": "6 Pt (2 at 3.28 and 4 at 3.30 Å) and 6 As (4 at 3.29 and 2 at 3.31 Å) [SrAs₆ trigonal prism]", "Pt": "3 As (1 at 2.48 and 2 at 2.50 Å) and 6 Sr (2 at 3.28 and 4 at 3.30 Å) [PtAs₃ trigonal plane]", "As": "3 Pt (1 at 2.48 and 2 at 2.50 Å) and 6 Sr (4 at 3.29 and 2 at 3.31 Å)"}, "lowest_mixture_of_other_formulas": [{"formula": "Sr3Pt4As4", "space_group": "Pmmm", "share_of_atoms": 0.458, "formation_energy_eV_per_atom": -1.013, "structure_is_from": "OQMD"}, {"formula": "Sr2PtAs2", "space_group": "C2/m", "share_of_atoms": 0.417, "formation_energy_eV_per_atom": -1.169, "structure_is_from": "Alexandria"}, {"formula": "SrPt2", "space_group": "Fd-3m", "share_of_atoms": 0.125, "formation_energy_eV_per_atom": -0.946, "structure_is_from": "the Materials Project"}], "energy_above_that_mixture_meV_per_atom": -95}, "measured": ["Measured on SrPtAs (P63/mmc): Sommerfeld coefficient 2.44 mJ/(K² mol of atoms).", "Measured on SrPtAs (P63/mmc): band gap 0 eV (a metal, no gap)."], "structure": {"cell": {"a": 4.316, "c": 14.939}, "sites": [["Sr", "4a", 0, 0, 0], ["Pt", "4a", 0, 0, 0.4157], ["As", "4a", 0, 0, 0.5818]], "relaxed_in": "r²SCAN", "before_relaxation": {"source": "a calculated one from the Alexandria database", "space_group": "I4_1md", "cell": {"a": 4.351, "c": 15.041}, "sites": [["Sr", "4a", 0, 0, 0], ["Pt", "4a", 0, 0, 0.4159], ["As", "4a", 0, 0, 0.5821]]}}, "notes_on_the_results": {"notes": ["Through its 6 As, Sr shares faces with 2 Sr, edges with 6 Sr and 6 Pt, and corners with 12 Sr (Sr–As–Sr 135 to 136°) and 6 Pt. Through its 3 As, Pt shares edges with 6 Sr, and corners with 6 Sr and 6 Pt (Pt–As–Pt 120°).", "Another structure of this formula, one built by analogy with a form of CaPtAs, in space group I4_1md too, lies 5 meV per atom above the crystal, which counts as a tie, and has nearly the same volume.", "Another structure of this formula, one from the Materials Project in space group P6_3/mmc, lies 15 meV per atom above the crystal.", "The relaxed crystal is itself among the listed phases, one from Alexandria.", "No lower state came from starting with parallel spins."]}, "run_times": {"relaxation_and_ground_state": ["The learned potential PET-MAD, first guess at the structure, which DFT may not use (6 atoms): 15 s on 4 vCPUs (AMD EPYC).", "Our DFT code, r²SCAN single point, 5 runs (6 atoms): from 8 s (243 k-points, light settings) to 19 s (800 k-points) on 4 vCPUs (AMD EPYC), summing to 59 s.", "Our DFT code, r²SCAN relaxation (6 atoms, 288 k-points, 5 steps): 16 s on 4 vCPUs (AMD EPYC).", "Our DFT code, r²SCAN single point with band energies (6 atoms, 400 k-points, bands at 172 k-points): 27 s on 4 vCPUs (AMD EPYC).", "Our DFT code, r²SCAN single point with density of states (6 atoms, 147 k-points, 1,176-point k-mesh for the density of states): 18 s on 4 vCPUs (AMD EPYC).", "Our DFT code, r²SCAN+SOC single point with density of states (6 atoms, 147 k-points, 1,176-point k-mesh for the density of states): 16 s on 16 vCPUs (AMD EPYC).", "Together these used 13 vCPU-minutes."]}}